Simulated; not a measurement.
{"series": "A metal's adatom takes a ligand from the terrace and desorbs (the metal and its face: W on W(110); the element that it takes: F; its other ligands, which are O atoms: 2; the atoms of that element on the cell's terrace: 9)", "what_changes": "the atoms of that element that it already has", "about": "These values are gathered from the members' own records, and the series may have further members that aren't given here. A pair of members is compared in the methods that have both. The methods disagree on it if two put it in opposite orders, each by more than any stated margin, and it's otherwise too close to tell if one is within that margin. Signs are counted likewise. A percentage is null where the mean size is within the margin. Agreement between methods doesn't show that they're right.", "quantities": [{"quantity": "the barrier to the ligand's uptake, from the lowest earlier minimum, in eV", "methods_and_checks": ["Plane-wave PAW DFT on slabs in the DFT code, with no zero-point terms. A learned potential proposed the structures, r²SCAN+rVV10 converged them, and any other method is a single point on those. This sort of step hasn't been checked against measurements. In a related check of 14 measured bonds of H, O, Cl and I atoms to metals, r²SCAN+rVV10 overbound by a mean 12% (28% in the four with a halogen), where RPBE erred by 5%. RPBE has no dispersion term, so can put a state that dispersion binds, as it does a large adsorbed molecule, far too high. The methods' agreement is therefore also counted without it. Each member's path starts from just one arrangement. So a difference of several tenths of an eV, or as much as a barrier itself, may only reflect the side from which the ligand comes, or a missed path."], "members": [{"member": "0", "note": "Its own record lists a doubt. It counts from a form of the surface 0.29 eV below the prepared one. One of its adsorbed product's ligands still sits in a hollow of the terrace. Its path ends 0.24 eV above the lowest adsorbed product found.", "r²SCAN+rVV10": 0.98, "rev-vdW-DF2": 0.87, "RPBE": 0.96}, {"member": "1", "note": "Its own record lists a doubt. It counts from a form of the surface 0.28 eV below the prepared one. The barrier's saddle is that of the approach across the terrace, with the new bond's atoms still 3.5 Å apart.", "r²SCAN+rVV10": 0.34, "rev-vdW-DF2": 0.28, "RPBE": 0.08}], "agreement": {"margin": 0.03, "all methods but RPBE": {"on_each_member's_sign": {"agree": 2, "disagree": 0}, "on_each_pair's_order": {"agree": 1, "disagree": 0}}, "all methods": {"on_each_member's_sign": {"agree": 2, "disagree": 0}, "on_each_pair's_order": {"agree": 1, "disagree": 0}}, "rev-vdW-DF2 against r²SCAN+rVV10": {"on_each_member's_sign": {"agree": 2, "disagree": 0}, "on_each_pair's_order": {"agree": 1, "disagree": 0}, "mean_difference": -0.085, "mean_absolute_difference_as_percent_of_the_mean_size": 12.9, "mean_absolute_difference_in_changes_between_members_as_percent_of_their_mean_size": 7.8}, "RPBE against r²SCAN+rVV10": {"on_each_member's_sign": {"agree": 2, "disagree": 0}, "on_each_pair's_order": {"agree": 1, "disagree": 0}, "mean_difference": -0.14, "mean_absolute_difference_as_percent_of_the_mean_size": 21.2, "mean_absolute_difference_in_changes_between_members_as_percent_of_their_mean_size": 37.5}}}, {"quantity": "the reaction energy of the ligand's uptake, to the lowest adsorbed product found, in eV", "methods_and_checks": ["Plane-wave PAW DFT on slabs in the DFT code, with no zero-point terms. A learned potential proposed the structures, r²SCAN+rVV10 converged them, and any other method is a single point on those. This sort of step hasn't been checked against measurements. In a related check of 14 measured bonds of H, O, Cl and I atoms to metals, r²SCAN+rVV10 overbound by a mean 12% (28% in the four with a halogen), where RPBE erred by 5%. RPBE has no dispersion term, so can put a state that dispersion binds, as it does a large adsorbed molecule, far too high. The methods' agreement is therefore also counted without it."], "members": [{"member": "0", "note": "Its own record lists a doubt. It counts from a form of the surface 0.29 eV below the prepared one. One of its adsorbed product's ligands still sits in a hollow of the terrace.", "r²SCAN+rVV10": -0.36, "rev-vdW-DF2": -0.36, "RPBE": -0.42}, {"member": "1", "note": "Its own record lists a doubt. It counts from a form of the surface 0.28 eV below the prepared one.", "r²SCAN+rVV10": 0.0, "rev-vdW-DF2": -0.02}]}, {"quantity": "the desorption energy of the lowest adsorbed product found, in eV", "methods_and_checks": ["Plane-wave PAW DFT on slabs in the DFT code, with no zero-point terms. A learned potential proposed the structures, r²SCAN+rVV10 converged them, and any other method is a single point on those. This sort of step hasn't been checked against measurements. In a related check of 14 measured bonds of H, O, Cl and I atoms to metals, r²SCAN+rVV10 overbound by a mean 12% (28% in the four with a halogen), where RPBE erred by 5%. RPBE has no dispersion term, so can put a state that dispersion binds, as it does a large adsorbed molecule, far too high. The methods' agreement is therefore also counted without it."], "members": [{"member": "0", "note": "Its own record lists a doubt. One of its adsorbed product's ligands still sits in a hollow of the terrace.", "r²SCAN+rVV10": 5.71, "rev-vdW-DF2": 4.88, "RPBE": 3.34}, {"member": "1", "note": "Its own record lists a doubt.", "r²SCAN+rVV10": 4.38, "rev-vdW-DF2": 3.44, "RPBE": 1.86}], "agreement": {"margin": 0.03, "all methods but RPBE": {"on_each_member's_sign": {"agree": 2, "disagree": 0}, "on_each_pair's_order": {"agree": 1, "disagree": 0}}, "all methods": {"on_each_member's_sign": {"agree": 2, "disagree": 0}, "on_each_pair's_order": {"agree": 1, "disagree": 0}}, "rev-vdW-DF2 against r²SCAN+rVV10": {"on_each_member's_sign": {"agree": 2, "disagree": 0}, "on_each_pair's_order": {"agree": 1, "disagree": 0}, "mean_difference": -0.885, "mean_absolute_difference_as_percent_of_the_mean_size": 17.5, "mean_absolute_difference_in_changes_between_members_as_percent_of_their_mean_size": 8.3}, "RPBE against r²SCAN+rVV10": {"on_each_member's_sign": {"agree": 2, "disagree": 0}, "on_each_pair's_order": {"agree": 1, "disagree": 0}, "mean_difference": -2.44, "mean_absolute_difference_as_percent_of_the_mean_size": 48.5, "mean_absolute_difference_in_changes_between_members_as_percent_of_their_mean_size": 11.3}}}, {"quantity": "the reaction energy, to the product in the gas, in eV", "methods_and_checks": ["Plane-wave PAW DFT on slabs in the DFT code, with no zero-point terms. A learned potential proposed the structures, r²SCAN+rVV10 converged them, and any other method is a single point on those. This sort of step hasn't been checked against measurements. In a related check of 14 measured bonds of H, O, Cl and I atoms to metals, r²SCAN+rVV10 overbound by a mean 12% (28% in the four with a halogen), where RPBE erred by 5%. RPBE has no dispersion term, so can put a state that dispersion binds, as it does a large adsorbed molecule, far too high. The methods' agreement is therefore also counted without it."], "members": [{"member": "0", "note": "Its own record lists a doubt. It counts from a form of the surface 0.29 eV below the prepared one. One of its adsorbed product's ligands still sits in a hollow of the terrace.", "r²SCAN+rVV10": 5.35, "rev-vdW-DF2": 4.52, "RPBE": 2.92}, {"member": "1", "note": "Its own record lists a doubt. It counts from a form of the surface 0.28 eV below the prepared one.", "r²SCAN+rVV10": 4.38, "rev-vdW-DF2": 3.42, "RPBE": 1.66}], "agreement": {"margin": 0.03, "all methods but RPBE": {"on_each_member's_sign": {"agree": 2, "disagree": 0}, "on_each_pair's_order": {"agree": 1, "disagree": 0}}, "all methods": {"on_each_member's_sign": {"agree": 2, "disagree": 0}, "on_each_pair's_order": {"agree": 1, "disagree": 0}}, "rev-vdW-DF2 against r²SCAN+rVV10": {"on_each_member's_sign": {"agree": 2, "disagree": 0}, "on_each_pair's_order": {"agree": 1, "disagree": 0}, "mean_difference": -0.895, "mean_absolute_difference_as_percent_of_the_mean_size": 18.4, "mean_absolute_difference_in_changes_between_members_as_percent_of_their_mean_size": 13.4}, "RPBE against r²SCAN+rVV10": {"on_each_member's_sign": {"agree": 2, "disagree": 0}, "on_each_pair's_order": {"agree": 1, "disagree": 0}, "mean_difference": -2.57, "mean_absolute_difference_as_percent_of_the_mean_size": 52.9, "mean_absolute_difference_in_changes_between_members_as_percent_of_their_mean_size": 29.9}}}]}